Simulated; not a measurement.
{"formula": "Na2Cu2ThS4", "space_group": "C2/m", "property": "band gap", "method": {"name": "HSE06, without phonons or spin–orbit coupling, but for the values that name the coupling", "program": "dft", "known_error": "In our tests on 80 compounds of Cu or Ag, HSE06 missed the measured gap by 0.35 eV on average, and was usually too narrow."}, "notes": ["The change that spin–orbit coupling makes to the gap is from HSE06 made self-consistent with it."], "values": {"band_gap_eV": 1.84, "gap_type": "direct", "valence_top_at": "Γ", "conduction_bottom_at": "Γ", "least_direct_gap_eV": 1.84, "band_gap_with_spin_orbit_eV": 1.84, "least_direct_gap_with_spin_orbit_eV": 1.84}, "structure": {"cell": {"a": 14.318, "b": 3.926, "c": 7.429, "beta": 115.57}, "sites": [["Na", "4i", 0.1351, 0, 0.5737], ["Cu", "4i", 0.3171, 0, 0.0119], ["Th", "2a", 0, 0, 0], ["S", "4i", 0.2148, 0, 0.1941], ["S", "4i", 0.4885, 0, 0.2564]], "relaxed_in": "r²SCAN", "starting_structure": "a calculated one, made by putting other elements into a structure from the Materials Project or the Crystallography Open Database and relaxing it with the learned potential PET-OMat"}, "ground_state": {"method": "r²SCAN", "program": "dft", "energy_above_hull_meV_per_atom": 28, "band_gap_eV": 1.23, "band_gap_with_spin_orbit_eV": 1.22, "magnetic_order": "none"}, "run_times": {"this_property": ["HSE06 single point with band energies (9 atoms, 108 k-points, bands at 2 k-points): 19 s on 16 vCPUs (AMD EPYC).", "HSE06 single point (9 atoms, 30 k-points): 7 s on 16 vCPUs (AMD EPYC).", "HSE06+SOC single point (9 atoms, 30 k-points): 73 s on 16 vCPUs (AMD EPYC).", "Together these used 26 vCPU-minutes."]}}